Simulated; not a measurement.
{"formula": "CsMg4P3", "space_group": "P4/mmm", "property": "effective masses", "method": {"name": "r²SCAN+rVV10 without spin–orbit coupling or phonons, as the bare bands' conductivity masses, averaged over each edge's carriers at 300 K", "program": "The DFT code and BoltzTraP2 26.3.1", "known_error": "In our tests against HSE06 with spin–orbit coupling, r²SCAN's mean masses were 8% off for the electrons of 12 semiconductors and 13% off for the holes of nine, which were mostly too light."}, "notes": ["A carrier's mass is the harmonic mean over directions.", "The distance to the next band is the least at one k-point, among the states within 0.1 eV of the edge.", "Coordinates of k are in the reciprocal axes of the conventional cell.", "The remaining notes are on the crystal's structure and ground state.", "The gap in r²SCAN+rVV10 is typically 20 to 30% too narrow, by our tests."], "structure": {"cell": {"a": 4.358, "c": 10.456}, "sites": [["Cs", "1a", 0, 0, 0], ["Mg", "4i", 0, 0.5, 0.3447], ["P", "1b", 0, 0, 0.5], ["P", "2h", 0.5, 0.5, 0.2249]], "relaxed_in": "r²SCAN+rVV10", "starting_structure": "a calculated one, made by putting other elements into a structure from the Materials Project or the Crystallography Open Database and relaxing it with the learned potential PET-OMat"}, "values": {"electron_mass_mₑ": 0.37, "electron_masses_by_direction_mₑ": {"in the ab plane": 0.35, "along c": 0.42}, "electron_density_of_states_mass_mₑ": 0.39, "effective_density_of_conduction_states_at_300_K_per_cm3": 6.1e+18, "conduction_bottom_at": "M", "distance_to_the_next_conduction_band_eV": 0.66, "hole_mass_mₑ": 1.4, "hole_masses_by_direction_mₑ": {"in the ab plane": 1.9, "along c": 0.91}, "hole_density_of_states_mass_mₑ": 3.4, "effective_density_of_valence_states_at_300_K_per_cm3": 1.5e+20, "valence_top_at": "near k = (0.08, 0.08, 0)", "distance_to_the_next_valence_band_eV": 0.08}, "ground_state": {"method": "r²SCAN+rVV10", "program": "dft", "energy_above_hull_meV_per_atom": 0, "magnetic_order": "none"}, "run_times": {"this_property": ["r²SCAN+rVV10 single point with band energies, 3 runs (8 atoms, 64 k-points): from 3 s (bands at 1 k-point) to 7 s (bands at 40 k-points) on 4 vCPUs (AMD EPYC), summing to 14 s.", "r²SCAN+rVV10 single point with band energies, 4 runs (8 atoms, 64 k-points): from 4 s (bands at 253 k-points) to 24 s (bands at 320 k-points) on 16 vCPUs, summing to 45 s.", "BoltzTraP2, band interpolation and Boltzmann transport (8 atoms, 4 bands, 484 irreducible k-points): 14 s on 4 vCPUs (AMD EPYC).", "Together these used 14 vCPU-minutes."]}}